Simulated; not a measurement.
{"formula": "Sc4AsPS2", "space_group": "P2/m", "property": "orbital make-up of the electronic states", "method": {"name": "r²SCAN, with Löwdin's projections of the states", "program": "our DFT code", "known_error": "In our tests on 61 crystals, our DFT code and VASP agreed within 0.05 eV on a centre and 1 point on a share nine times in ten, but another choice of orbitals often changes a share by 10 to 60% of itself, and typically moves a centre by 0.1 eV, or by 0.3 for an early metal's d and 0.7 for a metal's p."}, "notes": ["Our DFT code projects the states on free atoms' orbitals, made orthogonal by Löwdin's method, and our own script averages over energy, so counts and shares are approximate.", "A shell's centre is the mean energy of the middle 80% of its filled states, over all its element's atoms, and its marks are the means around their 10% and 90% points. Its count includes its share of the bonds, so a formally empty shell has one too.", "Energies are from the Fermi level, and states are counted down to −17 eV. A shell may have gaps between its marks, so its centre is a mean and needn't be a level. Weight in a distant band can pull a mark far out, and the centre too.", "Densities of states are of both spins, and are converged to about 5%, except beside narrow peaks and in dips. Those at the Fermi level are averaged over about 0.1 eV, so beside a steep edge they take in its tail.", "The rest of the states lies in shells that aren't named, such as most elements' outer s, or in no orbital, as between the atoms. Most metals' empty p shells aren't projected on, so their neighbours' counts and shares take in part of that weight.", "The d shell of Sc is wide enough to take in part of the neighbours' states, so its weight in the filled states and at the Fermi level can be too high."], "structure": {"cell": {"a": 6.507, "b": 3.75, "c": 6.509, "beta": 109.41}, "sites": [["Sc", "2m", 0.2432, 0, 0.7419], ["Sc", "2n", 0.2474, 0.5, 0.2552], ["As", "1a", 0, 0, 0], ["P", "1f", 0, 0.5, 0.5], ["S", "1e", 0.5, 0.5, 0], ["S", "1g", 0.5, 0, 0.5]], "relaxed_in": "r²SCAN", "starting_structure": "a calculated one from the Alexandria database"}, "values": {"filled_shells": {"Sc 3d": {"electrons_per_atom": 1.9, "centre_eV": -3.48, "lower_mark_eV": null, "upper_mark_eV": -0.4}, "As 4s": {"electrons_per_atom": 1.6, "centre_eV": -11.65, "lower_mark_eV": -12.0, "upper_mark_eV": -10.5}, "As 4p": {"electrons_per_atom": 4.1, "centre_eV": -3.42, "lower_mark_eV": -5.4, "upper_mark_eV": -2.3}, "P 3p": {"electrons_per_atom": 4.1, "centre_eV": -3.58, "lower_mark_eV": -5.3, "upper_mark_eV": -2.5}, "S 3p": {"electrons_per_atom": 4.8, "centre_eV": -5.29, "lower_mark_eV": -6.4, "upper_mark_eV": -3.8}}, "states_at_the_fermi_level_per_eV_per_atom": 0.38, "mean_states_per_eV_per_atom_in_ranges_from_the_fermi_level": {"−1.5 to 0 eV": 0.17, "−0.3 to 0 eV": 0.33, "0 to 0.3 eV": 0.41, "0 to 1.5 eV": 0.76}, "shares_at_the_fermi_level_percent": {"Sc 3d": 85, "S 3p": 4, "As 4p": 3, "P 3p": 2, "the rest": 7}, "states_at_the_fermi_level_per_eV_per_atom_of_its_element": {"Sc 3d": 0.64, "As 4s": 0.003, "As 4p": 0.078, "P 3p": 0.06, "S 3p": 0.065}}, "ground_state": {"method": "r²SCAN", "program": "our DFT code", "energy_above_hull_meV_per_atom": 9, "magnetic_order": "none"}, "notes_on_the_results": {"notes": ["Part of Sc 3d lies far down, among the s bands, which pull its lower mark down to −8.8 eV, so that isn't given as a value.", "Within 1.5 eV of the Fermi level the density of states, per eV and atom and averaged over about 0.1 eV, is highest (1.37) at the upper end of that range. Within 1.5 eV of the Fermi level it is lowest (0.032) at the lower end of that range."]}, "run_times": {"this_property": ["Our DFT code, r²SCAN single point with density of states (8 atoms, 360 k-points, 2,178-point k-mesh for the density of states): 32 s on 16 vCPUs (AMD EPYC)."]}}